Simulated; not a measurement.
{"material": "amorphous Sn₅₇In₂₀Ga₁₄Zn₉ oxide", "nominal_atomic_percent": {"Ga": 5.11, "In": 7.3, "O": 63.5, "Sn": 20.8, "Zn": 3.28}, "how_its_cells_were_made": "The learned potential PET-MAD-S 1.6 cooled 6 melts of about 97 atoms (starting temperature 3300 to 3700 K) at 72 to 81 K/ps, with its pressure corrected to DFT's, to 45% of their starting temperature, and then to 300 K in a few ps. VASP, in r²SCAN+rVV10 without spin, then relaxed each glass's atoms and volume at 0 K. Springs kept the hot anions from pairing. So fast a quench leaves more disorder than a real glass has, and the composition may really crystallise or unmix.", "cell": "Number 3 of 6. One cell's values scatter about the glass's.", "atoms_in_the_cell": {"Ga": 5, "In": 7, "O": 63, "Sn": 21, "Zn": 3}, "structure": {"method": "A learned potential's quench, last relaxed in r²SCAN+rVV10 by our DFT code.", "cubic_cell_side_angstrom": 10.723, "positions_angstrom": {"Ga": [[8.14, 3.11, 7.02], [6.21, 0.61, 3.84], [9.5, 7.47, 6.57], [1.36, 5.8, 5.02], [8.98, 4.9, 4.86]], "In": [[2.38, 0.24, 1.93], [8.15, 2.67, 1.83], [8.24, 0.54, 9.22], [1.45, 3.07, 10.62], [2.88, 8.25, 7.38], [6.29, 6.18, 7.2], [0.37, 2.61, 7.64]], "O": [[4.25, 6.46, 8.33], [4.63, 10.62, 4.6], [8.34, 8.24, 2.87], [6.69, 10.72, 7.65], [2.14, 3.9, 1.59], [7.21, 5.3, 8.88], [9.97, 6.46, 8.27], [7.95, 4.51, 0.56], [1.5, 9.93, 8.09], [7.3, 10.08, 4.78], [1.2, 1.39, 6.13], [2.84, 9.16, 2.64], [7.26, 2.46, 8.71], [0.13, 9.65, 2.6], [1.69, 7.31, 9.04], [6.31, 2.51, 0.69], [0.94, 1.19, 0.89], [4.77, 4.61, 3.16], [6.67, 6.94, 1.34], [5.01, 3.71, 8.28], [3.49, 10.46, 0.19], [4.49, 7.74, 0.17], [4.87, 5.12, 5.98], [2.26, 6.42, 6.54], [10.57, 6.42, 2.43], [9.79, 8.89, 7.82], [0.99, 8.68, 0.41], [8.62, 0.45, 2.49], [4.73, 5.04, 0.22], [6.67, 8.05, 8.24], [2.39, 4.7, 9.29], [2.75, 6.47, 1.42], [6.54, 10.31, 10.4], [5.09, 7.62, 3.32], [1.69, 1.87, 9.04], [5.89, 10.47, 2.24], [4.01, 2.69, 4.88], [10.04, 3.04, 2.74], [4.61, 1.49, 9.56], [1.94, 1.49, 3.68], [9.95, 0.56, 4.91], [9.64, 1.03, 7.67], [6.56, 2.31, 6.15], [2.41, 9.61, 5.6], [3.92, 1.73, 2.01], [9.48, 3.8, 8.18], [9.39, 9.76, 10.24], [4.82, 8.2, 6.05], [10.7, 4.51, 0.01], [9.03, 1.66, 0.13], [9.59, 3.25, 5.6], [7.47, 4.67, 5.97], [10.2, 8.8, 5.38], [7.7, 7.46, 6.05], [1.66, 4.07, 6.88], [9.23, 6.93, 10.7], [3.75, 1.12, 7.21], [6.71, 2.38, 3.54], [10.26, 6.05, 5.5], [1.45, 4.14, 4.15], [2.11, 7.15, 3.99], [4.14, 9.47, 8.49], [8.13, 5.07, 3.27]], "Sn": [[6.2, 3.98, 10.05], [0.15, 2.27, 4.38], [1.31, 7.84, 2.19], [2.95, 0.32, 9.03], [10.53, 8.17, 9.61], [3.17, 3.27, 3.11], [5.84, 3.74, 4.81], [4.83, 6.25, 1.88], [0.03, 10.35, 6.66], [9.12, 5.13, 9.68], [3.48, 4.75, 7.44], [5.57, 8.77, 9.67], [8.56, 6.47, 1.88], [10.0, 0.13, 1.06], [5.56, 1.73, 7.8], [3.17, 6.35, 10.14], [5.21, 0.84, 0.68], [3.69, 8.58, 4.35], [6.57, 9.14, 6.43], [3.05, 0.87, 5.38], [9.2, 9.74, 3.85]], "Zn": [[0.95, 5.64, 8.0], [6.52, 8.69, 2.35], [0.37, 4.59, 2.08]]}}, "density": {"method": "The volume that VASP's r²SCAN+rVV10 gave after the learned potential's quench.", "known_error": "It was 4% from the measured density (root mean square) in 45 oxide glasses and dense films.", "g_per_cm3": 6.53}, "thermal_conductivity": {"method": "Calculated by the harmonic theory of Allen and Feldman, in r²SCAN+rVV10 without spin, by our plane-wave PAW DFT code. That relaxed the cell's atoms again at its volume, to 0.003 eV/Å, and found its force constants by perturbation theory, at 500 eV and Γ. They were interpolated to 4×4×4 wavevectors, with the long-ranged forces of the Born charges. A mode's diffusivity sums its couplings to the others by the heat flux, and we gave that sum's delta function a Gaussian's standard deviation of 1.1 meV, which is four spacings of the lower half of the modes. The modes have Bose–Einstein statistics, and the structure is frozen at every temperature. Anharmonicity, the long free paths of sound waves, any electrons' heat and a film's interfaces are left out.", "known_error": "It usually reads low, and it failed its check on films. For about 55 bulk oxide glasses at room temperature, it gave a median 0.8 of the measured value, and 0.65 to 1.1 for eight in ten. About a quarter of those were measured as diffusivities, which we multiplied by our own heat capacities. For 19 oxide and nitride films the median was 0.8 too, but that range was 0.5 to 1.6, and it predicted the changes between one laboratory's films no better than assuming none. In–Zn and In–Ga–Zn oxides read 0.45 to 0.75, and no oxide of Hf or Zr could be checked. Other temperatures are nearly unchecked, and the cold values can be much lower still, as Si₃N₄'s was at 100 K.", "at_300_k_w_per_m_k": 0.865, "along_x_y_and_z_at_300_k_w_per_m_k": [0.843, 0.843, 0.907], "by_temperature_w_per_m_k": {"100 K": 0.476, "150 K": 0.631, "200 K": 0.738, "250 K": 0.812, "300 K": 0.865, "400 K": 0.929, "500 K": 0.964, "600 K": 0.985}}, "dielectric_response": {"method": "Perturbation theory in r²SCAN+rVV10 by our DFT code, on a shifted 2×2×2 mesh, with the ions' part from the harmonic modes at Γ. One soft mode can dominate that part in a cell.", "known_error": "These weren't themselves checked against measurements. In 356 oxide cells both constants were a median 2% above those of a method in VASP, whose static constant erred by about 25% against measured oxides. That one was 1.6 to 1.8 times too high for five of nine films with much La or Zr, and only 0.4 to 0.6 of the four highest measured constants, those of Nb₂O₅, SrTa₂O₆, LaLuO₃ and a bismuth borate.", "electronic_dielectric_constant": 4.26, "static_dielectric_constant": 15.4, "mean_born_charges_e": {"Ga": 3.15, "In": 3.4, "O": -2.09, "Sn": 4.09, "Zn": 2.11}}, "run_times": ["r²SCAN+rVV10 relaxation, perturbation theory with a field and Allen–Feldman sums in our DFT code (99 atoms): 655 s on 16 vCPUs (AMD EPYC)."]}